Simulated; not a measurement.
{"formula": "HfZrO4", "space_group": "P-1", "property": "point defect", "of": {"defect": "O vacancy", "site": ["O", "2i", 0.429, 0.1673, 0.3436]}, "method": {"name": "DD-RSH-CAM supercell at one k-point, with the atoms relaxed from where r²SCAN left them after a search in PBEsol, and corrected for its size, with r²SCAN's changes of energy in a larger supercell of 144 atoms", "program": "VASP 6.6.1, with our DFT code for the band gap and the permittivities, and pydefect 0.10.1 for the correction", "known_error": "Seven anion vacancies' levels were 0.2 eV from measured ones on average; those tests had no larger supercell and no relaxation in the hybrid."}, "notes": ["An element's sites are numbered in the order in which the structure lists them.", "The remaining notes are on the crystal's structure and ground state.", "The gap in r²SCAN is typically 20 to 30% too narrow, by our tests."], "caution": "Some of these results are doubtful; see the notes after them.", "structure": {"cell": {"a": 5.134, "b": 5.204, "c": 5.313, "alpha": 89.89, "beta": 80.57, "gamma": 89.85}, "sites": [["Hf", "2i", 0.223, 0.4588, 0.2084], ["Zr", "2i", 0.2246, 0.0427, 0.7095], ["O", "2i", 0.0505, 0.7553, 0.9783], ["O", "2i", 0.052, 0.7404, 0.4781], ["O", "2i", 0.429, 0.1673, 0.3436], ["O", "2i", 0.4319, 0.3343, 0.8448]], "relaxed_in": "r²SCAN", "starting_structure": "an ordered model of a disordered alloy, made by putting other elements into a structure from the Materials Project or the Crystallography Open Database and relaxing it with the learned potential PET-OMat"}, "values": {"host_band_gap_eV": 6.51, "stable_charges": [2, 1, 0], "further_charges_may_be_stable": true, "transition_levels": [{"charges": "+2/+1", "above_valence_band_eV": 4.31, "below_conduction_band_eV": 2.2}, {"charges": "+1/0", "above_valence_band_eV": 4.82, "below_conduction_band_eV": 1.69}], "capture_of_a_carrier": {"charge_before": 1, "captures": "hole", "zero_phonon_line_eV": 4.31, "relaxation_energy_eV": 1.16, "mean_phonon_energy_meV": 53, "huang_rhys_factor": 21.8, "classical_barrier_to_nonradiative_capture_eV": 2.13, "emission_peak_if_radiative_eV": 3.15, "emission_width_at_300_K_eV": 0.67}}, "ground_state": {"method": "r²SCAN", "program": "our DFT code", "energy_above_hull_meV_per_atom": 0, "magnetic_order": "none"}, "notes_on_the_results": {"notes": ["Charges from +2 to 0 were calculated, in a supercell of 72 atoms whose images lie 9.5 Å apart. There, at one mean-value k-point, away from Γ, VASP relaxed 27 defect structures with PBEsol, and then, with r²SCAN, the best at each charge that the defect held. A relaxation stops, often at its first step in the second functional, once it is predicted to gain under 4 meV more in the first or 8 meV in the second, and that gain is counted. One that runs out of steps may have up to 50 meV left. The size correction (after Kumagai and Oba) uses a static permittivity of 16 to 21 by axis. Each of three sites of O had its own search through the charges. The numbers here are for the site O3, on which the defect costs least in r²SCAN, to within 0.1 eV, in mid-gap. Of the four sites that O has, only three were calculated.", "VASP then relaxed the perfect cell and three of the defect's structures in DD-RSH-CAM, on the same lattice. The perfect cell's atoms moved by up to 0.06 Å, which gained 0.13 eV, and the defect's structures were given the same moves beforehand. The valence-band top is the perfect cell's highest level, moved by r²SCAN's step from its k-point to the true top. The gap of 6.51 eV is DD-RSH-CAM's by our DFT code on r²SCAN's structure, plus the 0.11 eV by which relaxing widened it at the cell's k-point. These values leave out spin–orbit coupling, which hardly changes the ground state's gap. DD-RSH-CAM's share of exact exchange falls from 100% at short range to 21% at long range, which is the inverse of the crystal's electronic permittivity, and is half way between at 0.3 Å. Where a band edge is made of d levels whose shell isn't full, DD-RSH-CAM's gap can be far too wide: by 1 to 3 eV in the monoxides from MnO to NiO (Liu et al., 2020, J. Phys.: Condens. Matter 32, 015502). In our tests it is 0.7 eV too wide in TiO₂, whose shell is empty, and in LiCoO₂, whose cobalt has no moment, it is 6.5 eV where HSE06 gives 4.2.", "With r²SCAN, VASP also relaxed the states that are stable or nearly so in a larger supercell, of 144 atoms whose images lie 12.4 Å apart, and corrected them likewise. That changed their energies by +0.01 eV at +2, +0.01 eV at +1 and +0.01 eV at 0. DD-RSH-CAM wasn't run in that cell, and its energies at those charges are given the same changes.", "As the Fermi level rises through the gap, the defect's charge goes from +2 to +1, then 0. (+2/+1) lies 4.31 eV above the valence-band top and 2.20 eV below the conduction-band bottom. (+1/0) lies 4.82 eV above the valence-band top and 1.69 eV below the conduction-band bottom.", "Counting from the valence-band top, the study from r²SCAN's energies, in HSE06's gap of 5.4 eV, has (+2/+1) at 3.48 eV; (+1/0) at 4.04 eV. That puts (+2/+1) 1.90 eV and (+1/0) 1.33 eV below HSE06's conduction-band bottom.", "At a charge of +2, its nearest Hf (at first 2.04 Å away) moves about 0.25 Å outwards, and its 2 nearest Zr (at first 2.07 to 2.13 Å away) move about 0.2 Å outwards. At a charge of +1, with one unpaired electron and 77% of the atoms' spin on two Zr and one Hf, its nearest Hf (at first 2.04 Å away) moves about 0.15 Å outwards, and its 2 nearest Zr (at first 2.07 to 2.13 Å away) move about 0.1 Å outwards. At a charge of 0, its nearest Hf (at first 2.04 Å away) moves by under 0.05 Å on average, and its 2 nearest Zr (at first 2.07 to 2.13 Å away) move by under 0.05 Å on average.", "The defect's own relaxation in DD-RSH-CAM gained 0.03 eV at +2, 0.01 eV at +1 and 0.01 eV at 0.", "At a charge of +1 the defect can capture a hole from the valence-band top, which frees 4.31 eV. The atoms then move, by 2.8 amu^½ Å in mass-weighted distance, and give 1.16 eV to phonons, so the emission peaks at 3.15 eV. Of that relaxation, 0.35 eV is the correction for the cell's size, mostly for the ions' polarisation beyond it. The motion and its forces are only those within the cell. By the forces that set off that motion, the phonons' mean energy is 53 meV, and so the Huang–Rhys factor is 22. That makes the band 0.59 eV wide at half its height in the cold, and 0.67 eV at 300 K. The two states' parabolas cross 2.1 eV up, which is the classical barrier to capture without light. Any error in DD-RSH-CAM's gap passes into these energies. Stiff modes rule the phonons' mean energy, so the Huang–Rhys factor is a lower bound. This hybrid's light wasn't checked against measurement.", "No run was made at a negative charge, since the search stops where PBEsol shows no level of the defect's own for more electrons, so such a state isn't ruled out.", "The levels on the other sites are only for information, and are from r²SCAN's energies in the first supercell, counted from HSE06's valence-band top. On O2 it costs 0.48 eV more in mid-gap, and has (+2/+1) at 3.34 eV; (+1/0) at 3.70 eV; (0/−1) at 4.97 eV; (−1/−2) at 5.36 eV. On O1 it costs 0.82 eV more in mid-gap, and has (+2/+1) at 3.14 eV; (+1/0) at 3.56 eV; (0/−1) at 4.93 eV; (−1/−2) at 5.28 eV. Another site is within 0.1 eV of the cheapest somewhere in the gap, and its donor, acceptor and deepest levels may differ from the reported site's by over 0.25 eV, so the real crystal may have both sites' levels."]}, "run_times": {"this_property": ["Our DFT code, r²SCAN DFPT permittivity and Born charges with their ground state (12 atoms, 72 k-points, further k-points of its own for the field's response): 8 s on 16 vCPUs (AMD EPYC).", "Our DFT code, RPA@r²SCAN dielectric matrix at one q-point with its ground state (12 atoms, 4 k-points, 1,257 empty bands, 150 eV screening cutoff): 18 s on 16 vCPUs (AMD EPYC).", "Our DFT code, DD-RSH-CAM single point (12 atoms, 48 k-points): 54 s on 16 vCPUs (AMD EPYC).", "Our DFT code, DD-RSH-CAM's screened stand-in single point with band energies (12 atoms, 48 k-points, bands at 5 k-points): 77 s on 16 vCPUs (AMD EPYC).", "Our DFT code, r²SCAN single point (12 atoms, 72 k-points): 6 s on 4 vCPUs (AMD EPYC).", "Our DFT code, HSE06 single point with band energies (12 atoms, 48 k-points, bands at 5 k-points): 41 s on 16 vCPUs (AMD EPYC).", "Our DFT code, r²SCAN single point with band energies (12 atoms, 160 k-points, bands at 4 k-points): 9 s on 4 vCPUs (AMD EPYC).", "Our DFT code, r²SCAN DFPT Γ-point phonons, permittivity and Born charges with their ground state (12 atoms, 72 k-points, further k-points of its own for the field's response): 25 s on 16 vCPUs (AMD EPYC).", "pydefect, finite-size charge corrections, 37 runs: 2 to 3 s each on 4 vCPUs, summing to 1.7 min.", "Its runs, timed or not, include those on the perfect crystal, and the semilocal search for the defect's structures."]}}